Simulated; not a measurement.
{"formula": "Na2SbBr5", "space_group": "C2", "property": "Mössbauer parameters", "of": {"nucleus": "121Sb"}, "method": {"name": "r²SCAN+rVV10", "program": "dft", "known_error": "In our tests its isomer shifts missed 16 measured ones by 0.5 mm/s on average, and its quadrupole couplings missed 83 measured ones of various elements, three of them Sb's, by 10% in the median."}, "notes": ["The parameters are for atoms at rest. Velocities are for the γ ray of 37.13 keV. The coupling is eQVzz, for the ground level's tabulated quadrupole moment Q of −543 mb (Stone, IAEA, INDC(NDS)-0833, 2021).", "The isomer shift is against InSb, from the density at the nucleus by a straight line that is fitted to the measured shifts of 16 sites. In our tests that line put InSb itself at +0.47 mm/s, and not at zero. How well it ranks similar crystals hasn't been tested.", "Spin–orbit coupling is left out, which can move the gradients at and beside Sb. In our tests it moved some heavy elements' by next to nothing, and Bi's in Bi₂Se₃ by over half.", "The remaining notes are on the crystal's structure and ground state.", "The gap of a halide in r²SCAN+rVV10 is typically 25 to 35% too narrow, by our tests."], "values": {"sites": {"Sb": {"isomer_shift_mm_per_s": -8.46, "quadrupole_coupling_mm_per_s": 0.92, "Vzz_1e21_V_per_m2": -2.11, "asymmetry": 0.08, "Vzz_axis": "towards a neighbouring Br"}}}, "structure": {"cell": {"a": 13.133, "b": 5.863, "c": 9.066, "beta": 134.36}, "sites": [["Na", "4c", 0.1904, 0, 0.7846], ["Sb", "2a", 0, 0.0008, 0], ["Br", "2a", 0, 0.4519, 0], ["Br", "4c", 0.0921, 0.9968, 0.3819], ["Br", "4c", 0.2161, 0.5007, 0.8101]], "relaxed_in": "r²SCAN+rVV10", "starting_structure": "a calculated one from the Alexandria database"}, "ground_state": {"method": "r²SCAN+rVV10", "program": "dft", "energy_above_hull_meV_per_atom": 50, "magnetic_order": "none"}, "notes_on_the_results": {"notes": ["By Löwdin's projections, Sb's valence shell holds 1.93 s and 2.15 p electrons, of which the p orbital along the axis of Vzz holds 0.72 electrons, and the two across it 0.72 each on average. These counts move charge from anions to cations, so they compare only between sites with like neighbours, and to about 0.03 electron. In our tests an imbalance of under 0.2 electron followed the gradient poorly. In a few test crystals an s electron was worth about −19 mm/s of shift, and a p electron +1."]}, "run_times": {"this_property": ["r²SCAN+rVV10 single point with electric field gradients (8 atoms, 160 k-points): 45 s on 4 vCPUs (Intel Xeon).", "r²SCAN+rVV10 single point (8 atoms, 160 k-points): 58 s on 4 vCPUs (Intel Xeon).", "Together these used 6.9 vCPU-minutes."]}}